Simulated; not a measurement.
{"formula": "ZrNb2Sb", "space_group": "Cmcm", "property": "plasma frequency and Fermi velocity", "method": {"name": "r²SCAN", "program": "The DFT code and BoltzTraP2 26.3.1", "known_error": "In our tests on 28 metals, its plasma frequencies missed the measured ones by 13% in the median and were mostly too high, most of all in the magnets Fe and FeSn, at 1.7 and 2.6 times the measured."}, "notes": ["BoltzTraP2 interpolated the bands from 1532 irreducible k-points. The sums over the Fermi surface are at 300 K, without spin–orbit coupling. The plasma frequency is Drude's, unscreened. All electrons are taken to have one mean free path λ, which isn't calculated. Correlations that make electrons heavier are left out."], "structure": {"cell": {"a": 4.375, "b": 20.443, "c": 3.642}, "sites": [["Zr", "4c", 0, 0.1945, 0.25], ["Nb", "4c", 0, 0.5554, 0.25], ["Nb", "4c", 0, 0.9406, 0.25], ["Sb", "4c", 0, 0.3387, 0.25]], "relaxed_in": "r²SCAN", "starting_structure": "a calculated one from the Alexandria database"}, "values": {"plasma_frequency_eV": 3.34, "rms_fermi_velocity_1e5_m_per_s": 3.96, "resistivity_times_mean_free_path_1e-16_ohm_m2": 19.3, "lowest_plasma_frequency_eV": 2.35, "highest_plasma_frequency_eV": 4.0, "resistivity_times_mean_free_path_along_best_axis_1e-16_ohm_m2": 13.3, "resistivity_times_mean_free_path_along_worst_axis_1e-16_ohm_m2": 34.4}, "ground_state": {"method": "r²SCAN", "program": "dft", "energy_above_hull_meV_per_atom": 24, "magnetic_order": "none"}, "notes_on_the_results": {"notes": ["The plasma frequency is 4.00 eV along c, 3.45 along a and 2.35 along b, with a root mean square of 3.34. On their own k-mesh, these sums have 0.56 states per eV and atom at the Fermi level.", "The resistivity times λ is 13.3 × 10⁻¹⁶ Ω m² along c, 19.5 along a and 34.4 along b, with a harmonic mean of 19.3.", "The remaining notes are on the crystal's structure and ground state.", "Another structure of this formula, one built by analogy with a form of ZrTi₂Sb, in space group Cmcm too, with much the same sites, lies 19 meV per atom below the crystal."]}, "run_times": {"this_property": ["r²SCAN single point with band energies (8 atoms, 288 k-points, bands at 102 k-points): 24 s on 4 vCPUs (AMD EPYC).", "r²SCAN single point with band energies, 6 runs (8 atoms, 288 k-points): from 12 s (bands at 240 k-points) to 33 s (bands at 1,532 k-points) on 16 vCPUs (AMD EPYC), summing to 1.9 min.", "BoltzTraP2, band interpolation and Boltzmann transport, 4 runs (8 atoms, 7 bands): from 6 s (102 irreducible k-points) to 15 s (1,532 irreducible k-points) on 4 vCPUs (Intel Xeon), summing to 34 s.", "Together these used 35 vCPU-minutes."]}}